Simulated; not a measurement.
{"formula": "C4H4N2", "space_group": "Pna2_1", "property": "effective masses", "method": {"name": "r²SCAN+rVV10 without spin–orbit coupling or phonons, as the bare bands' conductivity masses, averaged over each edge's carriers at 300 K", "program": "The DFT code and BoltzTraP2 26.3.1"}, "notes": ["A carrier's mass is the harmonic mean over directions.", "The distance to the next band is the least at one k-point, among the states within 0.1 eV of the edge.", "Values are capped at 50 mₑ. A heavier mass is only rough, and the interpolation's noise can make it far too light.", "Coordinates of k are in the reciprocal axes of the conventional cell.", "The remaining notes are on the crystal's structure and ground state.", "In a crystal of molecules, the gap in r²SCAN+rVV10 was typically 35 to 45% narrower than by G₀W₀ in our tests."], "values": {"electron_mass_mₑ": 4.6, "electron_masses_by_direction_mₑ": {"along c": 2.2, "along b": 4.7, "along a": "over 50"}, "electron_density_of_states_mass_mₑ": 7.8, "effective_density_of_conduction_states_at_300_K_per_cm3": 5.5e+20, "conduction_bottom_at": "zone-boundary point k = (0.5, 0.5, 0.5)", "distance_to_the_next_conduction_band_eV": 0.0, "hole_mass_mₑ": 9.3, "hole_masses_by_direction_mₑ": {"along b": 7.5, "along a": 7.5, "along c": 18}, "hole_density_of_states_mass_mₑ": 10, "effective_density_of_valence_states_at_300_K_per_cm3": 8.1e+20, "valence_top_at": "near k = (0, 0.33, 0)", "distance_to_the_next_valence_band_eV": 0.0}, "structure": {"cell": {"a": 11.378, "b": 9.349, "c": 3.579}, "sites": [["C", "4a", 0.0257, 0.1718, 0], ["C", "4a", 0.102, 0.3822, 0.2013], ["C", "4a", 0.2092, 0.3164, 0.2684], ["C", "4a", 0.2154, 0.1711, 0.1934], ["H", "4a", 0.0484, 0.8875, 0.3862], ["H", "4a", 0.0885, 0.4954, 0.2584], ["H", "4a", 0.2035, 0.6125, 0.7393], ["H", "4a", 0.2162, 0.8763, 0.8742], ["N", "4a", 0.0094, 0.3106, 0.0663], ["N", "4a", 0.1241, 0.0976, 0.0581]], "relaxed_in": "r²SCAN+rVV10", "starting_structure": "a measured one from the Crystallography Open Database"}, "ground_state": {"method": "r²SCAN+rVV10", "program": "dft", "energy_above_hull_meV_per_atom": 246, "magnetic_order": "none"}, "notes_on_the_results": {"notes": ["Electrons, whose edge lies at the zone-boundary point k = (0.5, 0.5, 0.5): 2.25 mₑ along c, 4.73 along b and 370 along a, with a harmonic mean of 4.55. Their density-of-states mass, with all bands and valleys, is 7.84 mₑ. Two bands meet at the edge, to within 5 meV.", "The remaining notes are on the crystal's structure and ground state.", "Its volume ends 9% smaller than in the measured structure from which it began. The calculation leaves out thermal and zero-point expansion."], "on_the_method": {"known_error": "We have no test on crystals of molecules or on bands as narrow as its electrons' and holes', whose masses depend strongly on the functional, and whose real carriers often hop as small polarons."}}, "run_times": {"this_property": ["r²SCAN+rVV10 single point with band energies, 6 runs (40 atoms, 32 k-points): from 7 s (bands at 36 k-points) to 58 s (bands at 320 k-points) on 16 vCPUs, summing to 2.9 min.", "BoltzTraP2, band interpolation and Boltzmann transport (40 atoms, 12 bands, 354 irreducible k-points): 6 s on 4 vCPUs (AMD EPYC).", "Together these used 47 vCPU-minutes."]}}